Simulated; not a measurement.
{"formula": "Dy(OH)2Cl", "space_group": "P2_1/m", "property": "electric field gradients and quadrupole couplings", "method": {"name": "r²SCAN+rVV10", "program": "our DFT code", "known_error": "In our tests on 74 crystals, 83 quadrupole couplings of various elements lay typically 10% from the measured ones, and within 25% four times in five, though small ones can be far off."}, "notes": ["The gradients are for atoms at rest. Vzz is the tensor's principal value of largest size. A coupling is the size of eQVzz/h, for the isotope's tabulated quadrupole moment Q (Stone, IAEA, INDC(NDS)-0833, 2021). A site's number counts its element's sites in the structure's order.", "Our tests had no ²H. Where water or a CH₃, NH₃ or NH₄ group turns, a measured coupling is an average, and can be far smaller.", "Any hyperfine field from the 4f moments of Dy is left out.", "The remaining notes are on the crystal's structure and ground state.", "Dy is calculated as trivalent, with its 4f electrons held in the core, so their moment and levels are left out. Its PAW file is pslibrary's, regenerated with an added f projector that was set by agreement with VASP.", "The gap in r²SCAN+rVV10 is usually too narrow, but the 4f levels that are left out, above all Pr's and Tb's, can really lie inside a wide gap, and make the real one narrower still."], "values": {"sites": {"Dy": {"Vzz_1e21_V_per_m2": null}, "O1": {"Vzz_1e21_V_per_m2": 11.3, "asymmetry": 0.04, "isotope": "17O", "quadrupole_coupling_size_MHz": 6.98, "highest_NQR_line_MHz": 2.09}, "O2": {"Vzz_1e21_V_per_m2": 11.9, "asymmetry": 0.01, "isotope": "17O", "quadrupole_coupling_size_MHz": 7.36, "highest_NQR_line_MHz": 2.21}, "H1": {"Vzz_1e21_V_per_m2": 4.15, "asymmetry": 0.01, "isotope": "2H", "quadrupole_coupling_size_MHz": 0.287, "highest_NQR_line_MHz": 0.216}, "H2": {"Vzz_1e21_V_per_m2": 4.2, "asymmetry": 0.01, "isotope": "2H", "quadrupole_coupling_size_MHz": 0.29, "highest_NQR_line_MHz": 0.218}, "Cl": {"Vzz_1e21_V_per_m2": -4.27, "asymmetry": 0.58, "Vzz_axis": "at 78° to the line to its nearest atom, an H", "isotope": "35Cl", "quadrupole_coupling_size_MHz": 8.44, "highest_NQR_line_MHz": 4.45}}}, "structure": {"cell": {"a": 6.092, "b": 3.624, "c": 6.592, "beta": 108.52}, "sites": [["Dy", "2e", 0.2074, 0.25, 0.3814], ["O", "2e", 0.0564, 0.25, 0.6623], ["O", "2e", 0.603, 0.25, 0.4116], ["H", "2e", 0.1633, 0.25, 0.8067], ["H", "2e", 0.6213, 0.25, 0.2711], ["Cl", "2e", 0.7361, 0.25, 0.9328]], "relaxed_in": "r²SCAN+rVV10", "starting_structure": "a measured one from the Crystallography Open Database"}, "ground_state": {"method": "r²SCAN+rVV10", "program": "our DFT code", "energy_above_hull_meV_per_atom": 0, "magnetic_order_without_4f_moments": "none"}, "notes_on_the_results": {"notes": ["In 10²¹ V/m², Vzz comes out as +17.0 (asymmetry 0.04) at Dy. That isn't given as a value, since the 4f electrons are frozen as a round shell, which leaves out their own gradient.", "By Löwdin's projections, Cl's p orbital along the axis of Vzz holds 1.90 electrons, and the two across it 1.82 each on average. These counts move charge from anions to cations, so they compare only between sites with like neighbours, and to about 0.03 electron. In our tests an imbalance of under 0.2 electron followed the gradient poorly."]}, "run_times": {"this_property": ["Our DFT code, r²SCAN+rVV10 single point with electric field gradients (12 atoms, 280 k-points): 6 s on 16 vCPUs (AMD EPYC).", "Our DFT code, r²SCAN+rVV10 single point (12 atoms, 280 k-points): 7 s on 16 vCPUs (AMD EPYC).", "Together these used 3.5 vCPU-minutes."]}}